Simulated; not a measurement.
{"material": "amorphous SiO₂/largely crystalline HfO₂ with an oxide layer of 75% Ge and 25% Th", "family": "dipole layers between amorphous silica and largely crystalline hafnia", "design": {"dopant": "Ge", "codopant": "Th", "share": 25}, "added_cations_1e14_per_cm2": {"Ge": 5.44, "Th": 1.81}, "method": "Learned potentials made this structure. NEP89 quenched the two films, and PET-MAD relaxed them, and then, with every mass set to 25 u, melted the middle of the stack at 5000 K, held it at 3200 K for 4.5 ps, cooled it to 1400 K in 9 ps and then to 100 K, and relaxed it. r²SCAN at 500 eV (PAW, Γ point, dipole correction) then relaxed it for up to 12 steps, towards 0.12 eV/Å. Atoms tagged 0 stayed where the potentials put them, and those tagged 2 moved as one body. The undoped stacks' and crystalline oxides' values were calculated beforehand in the DFT code, with the same PAW files. A threshold shift is the vacuum step of a blank, which is the same stack with a layer of HfO₂, less this stack's.", "check_against_measurements": "This method missed its check: for six elements, differences between mean shifts were 0.32 V off, where 0.25 was allowed and predicting no change gives 0.44. That supports a large change's direction, and not its size. The other quantities are unchecked. No measured shift was compared for Ge. No measured shift was compared for Th.", "limits": "There is no silicon channel, gate metal or fixed charge, and the layer was put at the interface by hand. The potentials have no explicit long-range electrostatics. PET-MAD's energies favour large dipoles more than r²SCAN's do, so it probably exaggerates differences between layers. The slab's free faces can set its gap. The melt's height is fixed by an assumed volume for each oxide, which the added thickness mostly repeats.", "note": "This is one small glass. Its step scatters from glass to glass by 0.6 to 1.2 V, depending on the layer, so only the mean of many is a prediction. A state's shares are as the DFT code divides it among the atoms, and another division would give other shares.", "zero_of_the_shifts": "The blank only adds HfO₂ to HfO₂, which should shift nothing, yet its vacuum step lies 0.26 ± 0.05 V from that of the stack with no layer, for an unknown cause. So the zero of these shifts is unsure by about that much, and those from the blank were mostly more negative than the measured ones. This layer's mean shift is negative from the blank and positive from the stack with no layer, so the calculation doesn't show which way it moves a threshold.", "threshold_shift_of_all_cells_V": {"mean": -0.106, "standard_error": 0.07, "cells": 124, "mean_from_the_stack_with_no_layer": 0.166}, "r2SCAN": {"vacuum_step_hafnia_less_silica_eV": -1.671, "slab_gap_eV": 3.871, "highest_filled_state_shares": {"Si": 0.02, "O": 0.94, "Hf": 0.01, "Ge": 0.0, "Th": 0.02}, "lowest_empty_state_shares": {"Si": 0.02, "O": 0.57, "Hf": 0.13, "Ge": 0.25, "Th": 0.03}, "threshold_shift_V": 0.404, "largest_force_left_eV_per_angstrom": 0.086, "dopants": {"Ge": {"effective_coordination_number": 4.23, "oxygen_bond_angstrom": 1.785, "share_of_its_oxygens_on_Si": 0.2, "share_of_its_oxygens_on_Hf": 0.55}, "Th": {"effective_coordination_number": 5.54, "oxygen_bond_angstrom": 2.311, "share_of_its_oxygens_on_Si": 0.27, "share_of_its_oxygens_on_Hf": 0.64}}, "Si_O_Si_bridges": 43, "oxygens_on_one_Si": 10, "O_O_bonds": 0}, "structure_from_the_learned_potentials": {"cell_angstrom": [10.5, 10.5, 29.0], "elements": "Si O Si O O O O O O Si O O Si O O O Si O O O Si O O O Si O O O O O Si O Si Si Si Si Si Si O O O O O Si Si O O O Si O O Si O Si Si O O Si O Si O O O O Si O O O O O Si O O O O Hf O O O O Hf O O Hf O Hf Hf O O O O O Hf O Hf O Hf O Hf Hf Hf O Hf O Hf O Hf O Hf O O Hf O O Hf O Hf O O O O O O Hf Hf Hf Hf O O O O Hf O O O O O O O O O Hf O O Ge O Ge Th O Th O O Ge O O O O O Ge O Ge O O O O O O Ge", "tags": "110101100111101110000000111110101111000111001001001010011001101110010001122221121222121211112112111212122211222112112211121112211222222211112212111111111111111111111111", "positions_angstrom": [[9.373, 3.278, 14.085], [8.654, 2.503, 12.798], [9.562, 9.841, 6.484], [9.437, 7.003, 9.912], [8.583, 8.67, 5.876], [4.74, 1.122, 11.005], [1.96, 2.107, 12.104], [3.155, 3.699, 8.039], [9.185, 4.072, 5.779], [3.465, 5.194, 11.363], [1.959, 0.3, 9.921], [10.349, 1.036, 11.325], [8.291, 8.157, 9.478], [2.905, 9.26, 7.772], [3.944, 9.221, 10.2], [6.204, 3.101, 10.357], [2.565, 9.378, 9.367], [1.441, 1.63, 7.474], [7.373, 2.01, 5.958], [2.531, 6.176, 7.489], [7.741, 3.559, 6.41], [5.068, 5.57, 7.768], [2.299, 7.861, 5.548], [6.284, 1.317, 8.23], [1.255, 1.499, 10.729], [1.264, 2.802, 9.754], [0.337, 8.333, 11.97], [5.519, 2.405, 13.144], [7.997, 0.06, 12.033], [8.574, 0.166, 7.501], [7.167, 9.18, 12.044], [7.752, 3.458, 8.066], [4.354, 10.118, 11.5], [7.116, 2.43, 9.19], [5.185, 2.578, 11.535], [8.798, 1.39, 11.598], [7.122, 0.737, 6.974], [2.515, 6.272, 5.871], [0.587, 4.054, 7.494], [5.606, 9.48, 12.279], [4.07, 3.713, 11.388], [3.546, 5.746, 9.86], [2.121, 0.061, 5.57], [1.067, 1.28, 5.906], [0.538, 8.488, 13.584], [4.037, 5.784, 5.394], [10.129, 0.573, 5.571], [1.468, 8.221, 9.68], [3.575, 5.255, 8.323], [0.416, 9.106, 6.996], [4.228, 3.151, 16.072], [7.108, 8.424, 6.575], [9.545, 2.4, 15.415], [5.492, 5.781, 6.208], [1.964, 9.177, 6.445], [7.214, 8.363, 10.652], [3.153, 10.216, 12.548], [1.657, 3.068, 8.211], [7.347, 8.009, 8.134], [1.745, 3.631, 12.719], [9.473, 9.318, 9.707], [6.373, 9.893, 6.415], [4.214, 6.16, 12.445], [1.905, 4.93, 11.756], [0.017, 8.2, 10.385], [0.985, 2.749, 5.196], [1.237, 5.369, 5.323], [8.306, 1.83, 10.107], [6.233, 7.219, 5.942], [6.572, 4.59, 5.882], [0.334, 4.105, 5.894], [6.904, 10.001, 15.062], [2.147, 8.287, 14.206], [2.23, 8.073, 21.983], [0.467, 3.14, 23.798], [3.979, 6.96, 22.27], [5.725, 5.553, 21.784], [8.809, 4.039, 17.884], [5.77, 4.114, 18.125], [7.483, 0.333, 23.735], [5.726, 0.074, 19.579], [3.975, 3.144, 23.796], [0.474, 0.331, 23.741], [3.973, 1.709, 22.272], [10.165, 7.287, 14.218], [0.479, 6.957, 22.276], [9.198, 5.238, 19.594], [7.471, 3.143, 23.794], [7.387, 1.457, 20.111], [0.53, 4.786, 16.169], [3.536, 8.429, 16.832], [0.377, 6.692, 20.123], [9.221, 4.292, 23.371], [1.664, 2.23, 15.702], [7.331, 2.83, 18.481], [2.217, 0.296, 21.786], [9.067, 0.179, 19.654], [3.96, 4.166, 19.916], [9.565, 6.136, 15.681], [2.221, 4.292, 23.371], [2.222, 5.226, 19.654], [5.723, 2.824, 21.976], [0.44, 7.789, 18.409], [3.972, 5.584, 23.738], [0.469, 1.706, 22.269], [3.985, 8.392, 23.798], [7.526, 8.022, 18.277], [7.512, 6.698, 19.958], [5.724, 4.294, 23.365], [7.479, 8.392, 23.796], [5.73, 8.076, 21.975], [4.036, 2.857, 18.308], [0.473, 4.193, 19.467], [9.222, 5.552, 21.79], [5.728, 5.438, 19.676], [6.637, 2.048, 15.758], [9.232, 9.545, 23.367], [9.232, 8.074, 21.983], [4.094, 1.445, 20.116], [0.382, 1.185, 20.092], [8.742, 4.723, 14.558], [0.484, 8.389, 23.804], [7.466, 4.149, 20.029], [2.272, 0.384, 19.667], [2.4, 4.1, 15.716], [7.474, 1.708, 22.265], [5.732, 9.542, 23.366], [9.32, 9.09, 18.415], [7.344, 9.381, 19.884], [5.726, 0.3, 21.784], [7.47, 5.585, 23.743], [7.479, 6.96, 22.27], [3.976, 0.333, 23.74], [2.22, 2.82, 21.986], [9.228, 0.299, 21.78], [2.215, 5.548, 21.788], [6.302, 9.687, 17.617], [5.654, 1.486, 18.048], [4.049, 6.733, 20.166], [7.85, 7.484, 16.1], [0.473, 5.581, 23.748], [2.23, 9.542, 23.372], [8.844, 1.38, 18.08], [9.221, 2.827, 21.978], [3.926, 7.816, 18.546], [2.934, 3.706, 13.814], [6.96, 8.297, 14.804], [2.422, 0.537, 14.387], [2.358, 1.661, 18.183], [0.111, 2.674, 17.379], [9.227, 6.566, 17.962], [0.42, 10.023, 14.058], [4.711, 6.068, 14.118], [3.249, 6.03, 15.243], [2.378, 6.853, 18.444], [4.026, 9.406, 19.379], [5.79, 4.77, 14.523], [2.619, 4.26, 17.772], [5.929, 0.388, 16.25], [0.836, 7.426, 16.458], [5.516, 3.041, 14.821], [0.334, 3.706, 13.448], [5.362, 7.566, 14.663], [4.301, 0.409, 15.584], [1.365, 9.409, 18.86], [5.567, 7.067, 18.255], [7.686, 8.182, 13.221], [2.458, 7.567, 15.78]]}, "structure_after_r2SCAN": {"cell_angstrom": [10.5, 10.5, 29.0], "elements": "Si O Si O O O O O O Si O O Si O O O Si O O O Si O O O Si O O O O O Si O Si Si Si Si Si Si O O O O O Si Si O O O Si O O Si O Si Si O O Si O Si O O O O Si O O O O O Si O O O O Hf O O O O Hf O O Hf O Hf Hf O O O O O Hf O Hf O Hf O Hf Hf Hf O Hf O Hf O Hf O Hf O O Hf O O Hf O Hf O O O O O O Hf Hf Hf Hf O O O O Hf O O O O O O O O O Hf O O Ge O Ge Th O Th O O Ge O O O O O Ge O Ge O O O O O O Ge", "tags": "110101100111101110000000111110101111000111001001001010011001101110010001122221121222121211112112111212122211222112112211121112211222222211112212111111111111111111111111", "positions_angstrom": [[9.121, 3.09, 13.844], [8.473, 2.34, 12.545], [9.562, 9.841, 6.484], [9.423, 6.857, 9.759], [8.583, 8.67, 5.876], [4.662, 1.036, 10.974], [1.851, 1.984, 12.05], [3.155, 3.699, 8.039], [9.185, 4.072, 5.779], [3.331, 5.067, 11.306], [1.915, 0.206, 9.867], [10.298, 0.869, 11.246], [8.264, 8.023, 9.461], [2.905, 9.26, 7.772], [3.916, 9.119, 10.157], [6.222, 3.003, 10.398], [2.538, 9.291, 9.343], [1.441, 1.63, 7.474], [7.373, 2.01, 5.958], [2.531, 6.176, 7.489], [7.741, 3.559, 6.41], [5.068, 5.57, 7.768], [2.299, 7.861, 5.548], [6.284, 1.317, 8.23], [1.187, 1.392, 10.653], [1.208, 2.728, 9.726], [0.246, 8.123, 11.838], [5.37, 2.346, 13.117], [7.946, -0.143, 11.895], [8.574, 0.166, 7.501], [7.071, 9.013, 11.976], [7.752, 3.458, 8.066], [4.275, 10.029, 11.457], [7.108, 2.41, 9.171], [5.11, 2.494, 11.496], [8.728, 1.184, 11.434], [7.122, 0.737, 6.974], [2.515, 6.272, 5.871], [0.587, 4.054, 7.494], [5.53, 9.387, 12.218], [3.978, 3.602, 11.263], [3.514, 5.727, 9.856], [2.121, 0.061, 5.57], [1.067, 1.28, 5.906], [0.267, 8.19, 13.451], [4.037, 5.784, 5.394], [10.129, 0.573, 5.571], [1.451, 8.114, 9.594], [3.575, 5.255, 8.323], [0.416, 9.106, 6.996], [3.789, 2.842, 15.885], [7.108, 8.424, 6.575], [9.202, 2.154, 15.138], [5.492, 5.781, 6.208], [1.964, 9.177, 6.445], [7.181, 8.131, 10.637], [3.022, 10.068, 12.442], [1.657, 3.068, 8.211], [7.347, 8.009, 8.134], [1.552, 3.523, 12.574], [9.43, 9.19, 9.67], [6.373, 9.893, 6.415], [3.996, 6.005, 12.453], [1.742, 4.775, 11.557], [-0.011, 8.045, 10.255], [0.985, 2.749, 5.196], [1.237, 5.369, 5.323], [8.304, 1.676, 9.956], [6.233, 7.219, 5.942], [6.572, 4.59, 5.882], [0.334, 4.105, 5.894], [6.656, 9.85, 14.996], [1.862, 8.006, 14.064], [1.72, 7.578, 21.718], [-0.043, 2.644, 23.534], [3.469, 6.464, 22.005], [5.214, 5.057, 21.52], [8.347, 3.598, 17.614], [5.247, 3.647, 17.891], [6.973, -0.163, 23.47], [5.248, -0.404, 19.356], [3.465, 2.648, 23.532], [-0.037, -0.165, 23.476], [3.463, 1.213, 22.007], [9.895, 6.932, 13.95], [-0.031, 6.461, 22.012], [8.69, 4.767, 19.327], [6.961, 2.647, 23.53], [6.88, 1.007, 19.822], [0.11, 4.532, 15.996], [3.087, 8.193, 16.752], [-0.075, 6.2, 19.875], [8.711, 3.797, 23.107], [1.281, 2.018, 15.405], [6.857, 2.383, 18.131], [1.707, -0.2, 21.522], [8.571, -0.24, 19.385], [3.449, 3.712, 19.667], [9.177, 5.874, 15.433], [1.711, 3.796, 23.107], [1.708, 4.773, 19.396], [5.213, 2.328, 21.712], [-0.049, 7.338, 18.19], [3.461, 5.088, 23.473], [-0.041, 1.21, 22.005], [3.475, 7.896, 23.534], [7.051, 7.589, 18.071], [7.025, 6.225, 19.72], [5.214, 3.798, 23.101], [6.968, 7.897, 23.531], [5.219, 7.58, 21.71], [3.52, 2.396, 18.08], [-0.042, 3.719, 19.234], [8.712, 5.057, 21.526], [5.233, 4.96, 19.416], [6.276, 1.869, 15.801], [8.722, 9.049, 23.103], [8.722, 7.578, 21.718], [3.593, 1.002, 19.854], [-0.103, 0.72, 19.825], [8.397, 4.486, 14.278], [-0.026, 7.893, 23.539], [6.964, 3.686, 19.729], [1.789, -0.078, 19.41], [1.982, 3.878, 15.519], [6.964, 1.213, 22.001], [5.222, 9.046, 23.102], [8.859, 8.644, 18.228], [6.867, 8.919, 19.684], [5.216, -0.196, 21.52], [6.96, 5.089, 23.479], [6.969, 6.464, 22.006], [3.466, -0.163, 23.475], [1.71, 2.325, 21.722], [8.717, -0.197, 21.515], [1.705, 5.052, 21.524], [5.848, 9.24, 17.422], [5.131, 1.003, 17.807], [3.506, 6.256, 19.916], [7.491, 7.215, 15.919], [-0.037, 5.086, 23.484], [1.72, 9.046, 23.107], [8.398, 0.95, 17.798], [8.711, 2.331, 21.713], [3.437, 7.378, 18.364], [2.72, 3.731, 13.665], [6.63, 8.147, 14.695], [2.074, 0.24, 14.245], [1.89, 1.117, 17.856], [-0.303, 2.294, 17.119], [8.76, 6.129, 17.724], [0.076, 9.698, 13.987], [4.399, 5.897, 14.141], [2.931, 5.815, 15.249], [1.914, 6.357, 18.108], [3.551, 8.933, 19.258], [5.481, 4.638, 14.657], [2.033, 3.719, 17.583], [5.533, 0.096, 16.138], [0.386, 7.217, 16.227], [5.212, 2.89, 14.805], [0.123, 3.561, 13.291], [5.021, 7.451, 14.578], [3.968, 0.105, 15.385], [0.926, 8.896, 18.69], [5.077, 6.624, 18.048], [7.495, 8.029, 13.193], [2.056, 7.329, 15.672]]}, "run_times": ["melt and quench of 2 cells with the learned potential PET-MAD, 64 runs (168 atoms): 2,076 to 5,942 s each on 4 vCPUs (AMD EPYC, Intel Xeon).", "r²SCAN relaxation, 127 runs (168 atoms): 163 to 1,431 s each on 16 vCPUs (AMD EPYC, Intel Xeon).", "HSE06 single point, 4 runs (168 atoms): 518 to 877 s each on 16 vCPUs (AMD EPYC, Intel Xeon)."]}